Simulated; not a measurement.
{"formula": "TlAgSbBr6", "space_group": "P-31c", "property": "Mössbauer parameters", "of": {"nucleus": "121Sb"}, "method": {"name": "r²SCAN+rVV10", "program": "dft", "known_error": "In our tests its isomer shifts missed 16 measured ones by 0.5 mm/s on average, and its quadrupole couplings missed 83 measured ones of various elements, three of them Sb's, by 10% in the median."}, "notes": ["The parameters are for atoms at rest. Velocities are for the γ ray of 37.13 keV. The coupling is eQVzz, for the ground level's tabulated quadrupole moment Q of −543 mb (Stone, IAEA, INDC(NDS)-0833, 2021).", "The isomer shift is against InSb, from the density at the nucleus by a straight line that is fitted to the measured shifts of 16 sites. In our tests that line put InSb itself at +0.47 mm/s, and not at zero. How well it ranks similar crystals hasn't been tested.", "Spin–orbit coupling is left out, which can move the gradients at and beside Tl and Sb. In our tests it moved some heavy elements' by next to nothing, and Bi's in Bi₂Se₃ by over half."], "caution": "The crystal's structure or ground state is in some doubt; see the notes after the results.", "structure": {"cell": {"a": 7.081, "c": 13.361}, "sites": [["Tl", "2b", 0, 0, 0], ["Ag", "2c", "1/3", "2/3", 0.25], ["Sb", "2d", "2/3", "1/3", 0.25], ["Br", "12i", 0.004, 0.3539, 0.6309]], "relaxed_in": "r²SCAN+rVV10", "starting_structure": "a calculated one from the Alexandria database"}, "values": {"sites": {"Sb": {"isomer_shift_mm_per_s": -8.29, "quadrupole_coupling_mm_per_s": -0.51, "Vzz_1e21_V_per_m2": 1.17, "asymmetry": 0, "Vzz_axis": "along c"}}}, "ground_state": {"method": "r²SCAN+rVV10", "program": "dft", "energy_above_hull_meV_per_atom": 55, "magnetic_order": "none"}, "notes_on_the_results": {"notes": ["By Löwdin's projections, Sb's valence shell holds 1.90 s and 2.16 p electrons, of which the p orbital along the axis of Vzz holds 0.71 electrons, and the two across it 0.72 each on average. These counts move charge from anions to cations, so they compare only between sites with like neighbours, and to about 0.03 electron. In our tests an imbalance of under 0.2 electron followed the gradient poorly. In a few test crystals an s electron was worth about −19 mm/s of shift, and a p electron +1.", "The remaining notes are on the crystal's structure and ground state.", "In our runs, under 1% of the halogen-rich crystals that began from a measured structure were metals without moments. So the real crystal may distort, split its valences or take moments, and have a gap, though HSE06 seldom opened one in such a metal's own structure."]}, "run_times": {"this_property": ["r²SCAN+rVV10 single point with electric field gradients, 2 runs (18 atoms): 24 s (196 k-points) and 27 s (405 k-points) on 16 vCPUs (Intel Xeon).", "r²SCAN+rVV10 single point (18 atoms, 196 k-points): 27 s on 16 vCPUs (Intel Xeon).", "Together these used 21 vCPU-minutes."]}}